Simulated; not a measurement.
{"formula": "SrPbCdO2Cl2", "space_group": "Cm", "property": "refractive index and optical absorption", "method": {"name": "r²SCAN by independent particles, moved to HSE06's gap, without excitons, local fields, phonons or spin–orbit coupling", "program": "dft", "known_error": "In our tests on 54 crystals with direct gaps over 1.2 eV, it missed the refractive index measured below the gap by 3% on average, while Abbe numbers were about a quarter too high, and absorption near the edge was often only half the measured."}, "notes": ["If p, d or f levels of Pb form a band edge, spin–orbit coupling mixes them, which can brighten a weak or forbidden transition, though not one that parity forbids, and can shrink the spread between polarisations.", "The onsets share the error of HSE06's gap. In our tests on ten halides of Tl or Pb, HSE06 without spin–orbit coupling missed the measured gap by 0.3 eV on average, either way.", "In our tests on five halides of Tl or Pb, HSE06's gap with the coupling was 0.4 to 1.0 eV narrower than the measured one.", "Coordinates of k are in the reciprocal axes of the conventional cell.", "The remaining notes are on the crystal's structure and ground state.", "The gap in r²SCAN is typically 20 to 30% too narrow, by our tests.", "With spin–orbit coupling a gap in r²SCAN is usually too narrow, so it needn't be nearer the real one than the gap without."], "caution": "Some of these results are doubtful; see the notes after them.", "structure": {"cell": {"a": 12.241, "b": 3.887, "c": 7.506, "beta": 121.97}, "sites": [["Sr", "2a", 0, 0, 0], ["Pb", "2a", 0.3763, 0, 0.5123], ["Cd", "2a", 0.1827, 0, 0.7338], ["O", "2a", 0.3721, 0, 0.8106], ["O", "2a", 0.9943, 0, 0.6638], ["Cl", "2a", 0.6007, 0, 0.3822], ["Cl", "2a", 0.7311, 0, 0.0383]], "relaxed_in": "r²SCAN", "starting_structure": "a calculated one from the Open Quantum Materials Database"}, "values": {"refractive_index_at_long_wavelengths": 1.97, "electronic_permittivity": 3.87, "refractive_index_at_589_nm": 2.02, "refractive_index_at_589_nm_by_polarisation": {"perpendicular to the bc plane": 2.01, "along c": 2.02, "along b": 2.05}, "birefringence_at_long_wavelengths": 0.039, "birefringence_at_589_nm": 0.041, "abbe_number": 24, "onset_of_direct_absorption_at_1_per_μm_eV": 4.01, "onset_above_band_gap_eV": 0.02, "onset_of_direct_absorption_at_10_per_μm_eV": 4.83, "direct_absorption_at_589_nm_per_μm": 0, "efficiency_of_an_ideal_solar_cell_0.5_μm_thick_by_direct_absorption_percent": 0.0}, "ground_state": {"method": "r²SCAN", "program": "dft", "energy_above_hull_meV_per_atom": 15, "magnetic_order": "none"}, "notes_on_the_results": {"notes": ["Every transition is moved up by 0.65 eV, which makes the least direct gap 3.99 eV, as in HSE06. That is also its band gap.", "The transition across r²SCAN's least direct gap, at the zone-boundary point k = (1, 0, 0), is weak: its Kane energy 2|p|²/m is 0.94 eV, as a mean over polarisations. The first transition at that point whose mean Kane energy is 1 eV or more lies 1.55 eV higher.", "Some polarisation reaches 1 per μm at 3.99 eV, and at 4.33 eV all of them do, a spread of 0.33 eV. The first polarisation lies perpendicular to the bc plane and the last along b, 90° apart.", "Up to 11 eV, the mean ε₂, smoothed by 0.1 eV, has peaks of 2.6 at 5.1 eV, 4.9 at 6.6 eV, 4.6 at 7.7 eV and 4.3 at 9.4 eV.", "Spin–orbit coupling, which is left out, narrows the least direct gap by 0.17 eV, and may move the onsets by as much."]}, "run_times": {"this_property": ["HSE06 single point with band energies (7 atoms, 45 k-points, bands at 6 k-points): 12 s on 16 vCPUs (AMD EPYC).", "r²SCAN single point with independent-particle optics (7 atoms, 120 k-points, 60-point k-mesh for the optics, 70 bands, k·p interpolation between the k-points): 72 s on 4 vCPUs (Intel Xeon).", "r²SCAN single point with independent-particle optics (7 atoms, 120 k-points, 1 k-point for the optics, 19 empty bands): 23 s on 4 vCPUs (Intel Xeon).", "Together these used 9.5 vCPU-minutes."]}}